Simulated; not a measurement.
{"formula": "Al2Sn2Se5", "space_group": "C2/m", "property": "band gap", "method": {"name": "HSE06, without phonons or spin–orbit coupling, but for the values that name the coupling", "program": "dft", "known_error": "In our tests on 27 semiconductors to which it gave under 1 eV, HSE06 missed the measured gap by 0.2 eV on average."}, "notes": ["The change that spin–orbit coupling makes to the gap is from HSE06 made self-consistent with it.", "Coordinates of k are in the reciprocal axes of the conventional cell."], "values": {"band_gap_eV": 0.88, "gap_type": "indirect", "valence_top_at": "zone-boundary point k = (0, 0, 0.5)", "conduction_bottom_at": "zone-boundary point k = (0.5, 0.5, −0.5)", "least_direct_gap_eV": 1.05, "least_direct_gap_at": "zone-boundary point k = (0, 0, 0.5)", "band_gap_with_spin_orbit_eV": 0.84, "least_direct_gap_with_spin_orbit_eV": 1.04}, "structure": {"cell": {"a": 15.021, "b": 3.971, "c": 9.963, "beta": 118.08}, "sites": [["Al", "4i", 0.2201, 0, 0.6006], ["Sn", "4i", 0.408, 0, 0.0961], ["Se", "2a", 0, 0, 0], ["Se", "4i", 0.2245, 0, 0.8334], ["Se", "4i", 0.3668, 0, 0.5567]], "relaxed_in": "r²SCAN+rVV10", "starting_structure": "a calculated one from the Alexandria database"}, "ground_state": {"method": "r²SCAN+rVV10", "program": "dft", "energy_above_hull_meV_per_atom": 134, "band_gap_eV": 0.63, "band_gap_with_spin_orbit_eV": 0.6, "magnetic_order": "none"}, "run_times": {"this_property": ["HSE06 single point with band energies, 2 runs (9 atoms): 15 s (24 k-points, bands at 2 k-points) and 30 s (81 k-points, bands at 8 k-points) on 16 vCPUs (AMD EPYC).", "HSE06+SOC single point with band energies (9 atoms, 24 k-points, bands at 2 k-points): 1.7 min on 16 vCPUs (AMD EPYC).", "Together these used 39 vCPU-minutes."]}}